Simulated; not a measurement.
{"formula": "MnF3", "space_group": "C2/c", "property": "band gap", "method": {"name": "HSE06, without phonons or spin–orbit coupling", "program": "dft", "known_error": "In our tests on 44 magnetic insulators of 3d metals, HSE06 missed the measured gap, mostly an edge of absorption, by 0.7 eV on average, and was usually too wide."}, "notes": ["Coordinates of k are in the reciprocal axes of the conventional cell.", "The remaining notes are on the crystal's structure and ground state.", "r²SCAN+U can choose the wrong magnetic order, or give one to a crystal that really has none."], "structure": {"cell": {"a": 8.902, "b": 5.048, "c": 5.514, "beta": 125.23}, "sites": [["Mn", "4c", 0.25, 0.25, 0], ["F", "4e", 0, 0.6304, 0.25], ["F", "8f", 0.1929, 0.0378, 0.2606]], "relaxed_in": "r²SCAN+U (U = 1.7 eV on Mn)", "starting_structure": "a measured one from the Crystallography Open Database"}, "values": {"band_gap_eV": 2.38, "gap_type": "direct", "valence_top_at": "zone-boundary point k = (1, 0, 0)", "conduction_bottom_at": "zone-boundary point k = (1, 0, 0)", "least_direct_gap_eV": 2.38, "sizes_of_the_largest_moments_within_atomic_spheres_μB": {"Mn": 3.29}}, "measured": ["Measured: ordered moment 4 μB (monoclinic, for Mn, 4.2 K).", "Measured: ordered moment 4 μB (monoclinic, for Mn, neutron diffraction)."], "ground_state": {"method": "r²SCAN+U", "program": "dft", "energy_above_hull_meV_per_atom": 0, "band_gap_eV": 0.72, "magnetic_order": "ferromagnetic"}, "notes_on_the_results": {"notes": ["Both edges belong to the majority spin."]}, "run_times": {"this_property": ["HSE06 single point with band energies (8 atoms, 4×4×4 k-mesh, bands at 2 k-points, spin-polarised): 30 s on 16 vCPUs (AMD EPYC)."]}}